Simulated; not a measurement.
{"stack_from_the_bottom_up": "Cu(111) | 7 atomic planes of Ta-terminated WC-type TaN(0001) | Cu(111)", "subject": "The electrical resistance and the adhesion of a thin crystalline layer between two conductors, as at the floor of a via in a chip's wiring.", "series": ["Conductors on both sides of 7 atomic planes of Ta-terminated WC-type TaN(0001) (what changes is the conductor, and with it the match of the lattices)", "Films of Ta-terminated WC-type TaN(0001) between two crystals of Cu(111) (what changes is the film's thickness)", "Liners between two crystals of Cu(111) (what changes is the liner, which is one sheet, a film of about 1 nm, or a few such films)"], "method": {"structure": "Plane-wave PAW r²SCAN in our DFT code, at 0 K, with a smooth cutoff centred on 510 eV and no spin–orbit coupling. The slab has 61 atoms and 22 Å², with vacuum beyond it and a dipole correction. Its crystals share one plane lattice, at which each bulk was relaxed along the normal. Each lead's outer planes keep that bulk's spacing, and the upper ones move as one block. The rest was relaxed with 36 k-points in the plane and 0.2 eV of Gaussian smearing, without spin.", "search": "The learned potentials PET-MAD-XS and PET-MAD proposed forms, in 360 relaxations and short anneals. Those varied each crystal's translation and twin, and the number of each lead's atoms at its face (by whole formula units), which come from or go to its bulk. 2 of 2 independent searches ended within 0.01 J/m² of PET-MAD's lowest. r²SCAN relaxed 4 forms, and the lowest that kept both leads' crystals whole is given. The faces, their terminations and orientation, and the repeat were chosen, and not searched. The interfaces were kept sharp, so mixing and reaction weren't tried.", "resistance": "Landauer transmission at zero bias between two semi-infinite perfect crystals, from plane-wave PAW DFT in our DFT code, in r²SCAN, PBEsol and LAK (the meta-GGA of Lebeda, Aschebrock and Kümmel), all on one structure. The junction's potential comes from a slab of 101 atoms, with about 15 Å or more of each crystal, k-points that span 38 Å or more, a Gaussian smearing of 0.1 eV and no search for lower electronic states. Each crystal's potential comes from a bulk run of its own. The plane waves fade out smoothly around 510 eV in r²SCAN, 480 eV in PBEsol and 570 eV in LAK. The conductance per area, G, is averaged over the electrons' energies at 300 K, with the atoms at rest, and is summed over 1,374 inequivalent k-points in r²SCAN, which the program refined. With G₁ and G₂ the perfect crystals' ballistic conductances, the specific resistance is 1/G − (1/G₁ + 1/G₂)/2, a formula that takes the arriving electrons' directions to be randomised. 1 fΩ m² is 10⁻¹⁵ Ω m².", "adhesion": "The work of adhesion parts two materials. A bare lead is left with a perfect, pure face, for which any atoms come from or go to its bulk, and a film stays on its other side. The stack has the same layers from both ends, so only its upper side was parted. Each half keeps the stack's plane lattice, and was shaken and relaxed by r²SCAN, with no search for reconstructions. The energies are single points with 80 k-points and 0.15 eV of smearing, extrapolated to none, each with a search for lower electronic states, which tries other magnetic orders in r²SCAN only. PBEsol and RPBE use r²SCAN's structures, scaled evenly to their own mean volume of the two leads."}, "checks_and_errors": {"resistance": "This method missed its lab check. On sharp joins of 27 pairs of elemental metals, the main method differed from the resistances measured in cold, mostly sputtered multilayers by a factor of 1.8 on average, with 16 too high, and several off by over threefold. A magnet counted by a quarter of the sum of its two spins' resistances. Without the 4 pairs that mix most in those samples the mean factor was 1.6. Where two pairs' measurements differ by over 75%, it ordered them rightly 83% of the time. Through a layer of h-BN it was many orders of magnitude under the one measurement, whose transferred sheet may not have been in clean contact. We found no usable measurement for a conducting liner, a residue or a compound's join. As a second code, SIESTA with TBtrans repeated 88 of our smaller junctions in PBEsol, on the same structures and by the same formula. Of those, 53 had a liner or residue, and 81 were drawn at random. It gave no result on 2 more. It hadn't finished 2 more. Our DFT code's whole resistance differed from SIESTA's by a median 1.9%, and by at most 17%.", "adhesion": "Works of adhesion missed our lab check, on 12 similar pairs, nearly all with Cu. Clean cells at 0 K differed from the measurements, most of which were made hot, by 99% of their size on average (10 too high).", "our_tests_of_these_stacks": "In 12 stacks, longer leads with refined k-points moved the resistance by under 4%, but by 9% through graphene. In eight, denser k-points moved the work by under 1%. Relaxing 4 Å more of each lead moved the work by up to 3%, and the resistance by up to 4% in six joins and by 5, 9 and 21% through three crystalline films. In 11 such stacks drawn at random, a search of twice the effort from another seed found a form over 0.01 J/m² lower once, by 0.08 J/m². The match matters more: Mo(001) | TiN(001) | Mo(001) had about three times the resistance and twice the adhesion with Mo[100] along TiN[110], atom for atom, as with their cube axes aligned, at 8:9 cells.", "limits": "The film has no vacancies or grain boundaries, and its atoms are at rest, so it lacks a real film's own resistivity, and its resistance needn't rise with its thickness. A real liner is often amorphous, off its formula or oxidised. A small repeat has no widely spaced misfit dislocations, and fixes the crystals' orientation and strain."}, "layers_in_r²SCAN": {"lower Cu": {"crystal": "fcc", "surface_cells": 4, "principal_strains_in_the_plane_percent": [0.2, 0.2], "strain_along_the_normal_percent": -0.1}, "TaN": {"crystal": "WC type", "surface_cells": 3, "principal_strains_in_the_plane_percent": [-0.4, -0.4], "height_from_its_lowest_atom_to_its_highest_A": 8.68, "mean_and_largest_distance_of_an_atom_from_its_crystal's_site_A": [0.01, 0.03], "least_angle_between_its_closest_rows_of_metal_atoms_and_those_of_the_crystal_below_deg": 30}, "upper Cu": {"crystal": "fcc", "surface_cells": 4, "principal_strains_in_the_plane_percent": [0.2, 0.2], "strain_along_the_normal_percent": -0.1, "least_angle_between_its_closest_rows_of_metal_atoms_and_those_of_the_crystal_below_deg": 30, "orientation": "the lower lead's, turned by 180° about the normal"}, "atoms_added_to_the_lower_and_the_upper_lead's_perfect_face": [0, 0]}, "resistance": {"by_method": {"r²SCAN": {"specific_resistance_fOhm_m2": 188, "conductance_per_fOhm_m2": 0.0053, "perfect_crystal's_ballistic_conductance_per_fOhm_m2": 1.11, "percent_of_channels_reflected": 99.5, "program's_estimate_of_the_k_sum's_error_in_the_conductance_percent": 1.0}, "PBEsol": {"specific_resistance_fOhm_m2": 101, "conductance_per_fOhm_m2": 0.009823, "perfect_crystal's_ballistic_conductance_per_fOhm_m2": 1.11, "percent_of_channels_reflected": 99.1, "program's_estimate_of_the_k_sum's_error_in_the_conductance_percent": 1.0}, "LAK": {"specific_resistance_fOhm_m2": 342, "conductance_per_fOhm_m2": 0.002915, "perfect_crystal's_ballistic_conductance_per_fOhm_m2": 1.11, "percent_of_channels_reflected": 99.7, "program's_estimate_of_the_k_sum's_error_in_the_conductance_percent": 0.9}}, "range_across_methods_as_percent_of_their_mean": 114.7, "what_it_adds_to_a_via_of_10_by_10_nm_in_r²SCAN_ohm": 1880}, "adhesion": {"TaN | upper Cu": {"work_of_adhesion_J_m2": {"r²SCAN": 3.85, "PBEsol": 4.03, "RPBE": 3.15}, "work_functions_of_the_parted_faces_in_r²SCAN_eV": {"lower half": 5.13, "upper half": 4.84}}}, "other_low_forms": [{"r²SCAN_energy_over_the_given_form_J_m2": 0.045, "r²SCAN_specific_resistance_fOhm_m2": 170, "doubts": ["Some of these results are doubtful; see the notes after them."], "notes_on_the_results": {"doubts": ["In r²SCAN: under 1% of the channels pass, so this is tunnelling, for which the method gives only trends and orders of magnitude."]}}], "bonds_and_charges_in_r²SCAN": {"lower Cu | TaN": {"spacing_of_the_two_first_layers_A": 2.3, "their_ranges_of_heights_A": [0.04, 0.0], "pairs_of_the_two_materials": {"Cu-N": {"shortest_A": 3.83}, "Cu-Ta": {"shortest_A": 2.54, "within_3.32_A": {"per_nm2": 54.0, "mean_A": 2.9}}}, "atoms_at_the_interface": {"lower Cu": {"Cu": {"atoms": 4, "mean_bader_charge_e": -0.19}}, "TaN": {"Ta": {"atoms": 3, "mean_bader_charge_e": 1.08}}}}, "TaN | upper Cu": {"spacing_of_the_two_first_layers_A": 2.3, "their_ranges_of_heights_A": [0.0, 0.04], "pairs_of_the_two_materials": {"N-Cu": {"shortest_A": 3.83}, "Ta-Cu": {"shortest_A": 2.54, "within_3.32_A": {"per_nm2": 54.0, "mean_A": 2.9}}}, "atoms_at_the_interface": {"TaN": {"Ta": {"atoms": 3, "mean_bader_charge_e": 1.08}}, "upper Cu": {"Cu": {"atoms": 4, "mean_bader_charge_e": -0.19}}}}, "the leads' deeper relaxed planes": {"lower Cu": {"Cu": {"atoms": 8, "mean_bader_charge_e": 0.0}}, "upper Cu": {"Cu": {"atoms": 8, "mean_bader_charge_e": 0.0}}}, "net_bader_charge_e_per_nm2": {"lower Cu": -3.6, "TaN": 7.3, "upper Cu": -3.6}}, "notes": ["In r²SCAN, PBEsol and LAK: under 1% of the channels pass, so this is tunnelling, for which the method gives only trends and orders of magnitude.", "r²SCAN found moments of up to 0.3 μB in the lower half, counting the slab's far faces. The other methods' single points lost them, so those moments may be an artefact of r²SCAN."], "structure": {"about": "The relaxed slab. Its first 8 atoms and its next 8 are perfect crystal, which the lower and the upper lead continue.", "cell_A": [[5.0667, 0.0, 0.0], [-2.5333, 4.3879, 0.0], [0.0, 0.0, 43.0]], "atoms_A": [["Cu", 0.0, 2.925, 8.562], ["Cu", 1.267, 0.731, 8.562], ["Cu", 2.533, 2.925, 8.562], ["Cu", 3.8, 0.731, 8.562], ["Cu", -1.267, 3.657, 6.5], ["Cu", 0.0, 1.463, 6.5], ["Cu", 1.267, 3.657, 6.5], ["Cu", 2.533, 1.463, 6.5], ["Cu", -0.018, 2.933, 34.244], ["Cu", 1.248, 0.739, 34.244], ["Cu", 2.515, 2.933, 34.244], ["Cu", 3.782, 0.739, 34.244], ["Cu", -1.285, 3.664, 36.305], ["Cu", -0.018, 1.47, 36.305], ["Cu", 1.248, 3.664, 36.305], ["Cu", 2.515, 1.47, 36.305], ["Cu", 3.798, 0.7, 14.791], ["Cu", 2.621, 2.742, 14.758], ["Cu", 1.086, 0.694, 14.747], ["Cu", 0.084, 3.048, 14.751], ["Cu", 2.516, 1.395, 12.677], ["Cu", 1.307, 3.632, 12.677], ["Cu", -0.029, 1.465, 12.675], ["Cu", -1.269, 3.625, 12.684], ["Cu", 1.267, 2.178, 10.618], ["Cu", 0.002, 4.363, 10.614], ["Cu", 3.791, 2.178, 10.614], ["Cu", -2.53, 4.378, 10.614], ["Ta", 2.122, 0.713, 17.063], ["Ta", -0.453, 2.153, 17.064], ["Ta", 2.082, 3.66, 17.065], ["N", 2.936, 2.181, 18.532], ["N", 0.403, 3.634, 18.532], ["N", 0.412, 0.713, 18.532], ["Ta", 2.093, 0.713, 19.955], ["Ta", -0.44, 2.176, 19.955], ["Ta", 2.094, 3.638, 19.956], ["N", 2.938, 2.176, 21.403], ["N", 0.405, 3.638, 21.403], ["N", 0.405, 0.713, 21.402], ["Ta", 2.093, 0.713, 22.85], ["Ta", -0.44, 2.176, 22.85], ["Ta", 2.094, 3.638, 22.85], ["N", 2.935, 2.181, 24.273], ["N", 0.402, 3.634, 24.273], ["N", 0.411, 0.713, 24.273], ["Ta", 2.121, 0.713, 25.742], ["Ta", -0.453, 2.153, 25.741], ["Ta", 2.081, 3.661, 25.741], ["Cu", 3.787, 0.709, 28.014], ["Cu", 2.609, 2.75, 28.051], ["Cu", 1.075, 0.706, 28.055], ["Cu", 0.069, 3.059, 28.053], ["Cu", 2.5, 1.404, 30.129], ["Cu", 1.291, 3.642, 30.128], ["Cu", -0.044, 1.474, 30.129], ["Cu", -1.284, 3.636, 30.121], ["Cu", 1.249, 2.187, 32.187], ["Cu", -0.016, 4.372, 32.191], ["Cu", 3.773, 2.187, 32.191], ["Cu", 5.053, -0.001, 32.191]]}, "run_times": ["r²SCAN relaxation of a bulk crystal, in our DFT code, 2 runs (1 to 2 atoms): 4 to 8 s each on 8 vCPUs (AMD EPYC).", "r²SCAN relaxation of the bulk crystals on their common plane lattice, in our DFT code (1 atoms): 34 s on 8 vCPUs (AMD EPYC).", "search for the stack's forms with the learned potentials PET-MAD-XS and PET-MAD, 2 runs (61 atoms): 214 to 254 s each on 16 vCPUs (AMD EPYC).", "r²SCAN relaxation of the stack, in our DFT code, 2 runs (61 atoms): 139 to 277 s each on 16 vCPUs (AMD EPYC).", "r²SCAN relaxation of the stack, in our DFT code, 2 runs (61 atoms): 13 to 22 s each on one H200.", "r²SCAN single point, in our DFT code, 2 runs (61 atoms): 927 to 1,431 s each on 16 vCPUs (AMD EPYC).", "r²SCAN relaxation of one of the parted halves, in our DFT code (41 atoms): 21 s on one H200.", "r²SCAN single point, in our DFT code (41 atoms): 66 s on one H200.", "PBEsol relaxation of a bulk crystal, in our DFT code (1 atoms): 6 s on 8 vCPUs (AMD EPYC).", "PBEsol single point, in our DFT code, 2 runs (41 to 61 atoms): 22 to 26 s each on one H200.", "RPBE relaxation of a bulk crystal, in our DFT code (1 atoms): 6 s on 8 vCPUs (AMD EPYC).", "RPBE single point, in our DFT code, 2 runs (41 to 61 atoms): 20 to 34 s each on one H200.", "r²SCAN relaxation of one of the parted halves, in our DFT code (20 atoms): 54 s on 8 vCPUs (AMD EPYC).", "r²SCAN single point, in our DFT code (20 atoms): 275 s on 8 vCPUs (AMD EPYC).", "PBEsol single point, in our DFT code (20 atoms): 150 s on 8 vCPUs (AMD EPYC).", "RPBE single point, in our DFT code (20 atoms): 166 s on 8 vCPUs (AMD EPYC).", "r²SCAN transmission in our DFT code, 4 runs (101 atoms): 43 to 122 s each on one H200.", "PBEsol transmission in our DFT code, 2 runs (101 atoms): 41 to 105 s each on one H200.", "LAK transmission in our DFT code, 2 runs (101 atoms): 49 to 141 s each on one H200."]}